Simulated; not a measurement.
{"formula": "BaCr2S3", "space_group": "Cmcm", "property": "band gap", "method": {"name": "HSE06, without phonons or spin–orbit coupling", "program": "dft", "known_error": "In our tests on 44 magnetic insulators of 3d metals, HSE06 missed the measured gap, mostly an edge of absorption, by 0.7 eV on average, and was usually too wide."}, "notes": ["Whether the gap is direct is judged in the zone of the magnetic cell, which is twice as large as the crystal's primitive cell and folds its bands.", "HSE06 can open a false gap in a magnetic chalcogenide, pnictide or intermetallic compound of V, Cr, Fe, Co or Ni that is really a metal, or make a real gap far too wide: in one of our tests three times the measured one.", "The remaining notes are on the crystal's structure and ground state.", "Without a U, r²SCAN can turn an insulating sulfide or selenide with moments into a metal, as r²SCAN did GaV₄S₈ in our tests, though most such metals had no gap in HSE06 either.", "r²SCAN can give a metal moments that are too large, or that the real one lacks, and can choose the wrong order.", "r²SCAN's large moments on Cr made several metals' volumes over 5% too large in our tests.", "r²SCAN puts the magnetic metals Cr, Fe and Co too low in energy beside many of their compounds, so this crystal's energy above the hull may be too high."], "caution": "The crystal's structure or ground state is in some doubt; see the notes after the results.", "structure": {"cell": {"a": 8.735, "b": 11.811, "c": 5.278}, "sites": [["Ba", "4c", 0, 0.1955, 0.25], ["Cr", "8e", 0.3539, 0, 0], ["S", "4c", 0, 0.6257, 0.25], ["S", "8g", 0.2127, 0.8796, 0.25]], "relaxed_in": "r²SCAN", "starting_structure": "a calculated one from the Alexandria database"}, "values": {"band_gap_eV": 0.84, "gap_type": "direct", "least_direct_gap_eV": 0.84}, "ground_state": {"method": "r²SCAN", "program": "dft", "energy_above_hull_meV_per_atom": 153, "band_gap_eV": 0.0, "magnetic_order": "antiferromagnetic"}, "notes_on_the_results": {"notes": ["The structure was relaxed as a metal's, since r²SCAN leaves it no gap.", "The remaining notes are on the crystal's structure and ground state.", "In its magnetic order, a distortion shifts atoms by up to 0.01 Å, which is averaged out in the structure that is given."]}, "run_times": {"this_property": ["HSE06 single point with band energies, 2 runs (24 atoms, 32 k-points, spin-polarised): 94 s (bands at 5 k-points) and 1.9 min (bands at 7 k-points) on 32 vCPUs (AMD EPYC).", "PBEsol+U single point, 2 runs (24 atoms, 6 k-points, spin-polarised): 14 to 17 s each on 4 vCPUs (AMD EPYC).", "PBEsol+U search for the lowest filling of the orbitals (24 atoms, 6 k-points, spin-polarised, light settings): 97 s on 4 vCPUs (AMD EPYC).", "HSE06 single point (24 atoms, 32 k-points, spin-polarised): 60 s on 32 vCPUs (AMD EPYC).", "Together these used 2.5 vCPU-hours."]}}